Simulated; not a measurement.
{"formula": "SrO2", "space_group": "I4/mmm", "property": "an error bar on a formation energy", "method": {"name": "BEEF-vdW's ensemble, starting from the crystal as relaxed in r²SCAN", "program": "VASP 6.6.1", "settings": {"compare": "elements"}, "run_in": "BEEF-vdW", "as_run": ["Energies in BEEF-vdW, by VASP. Each spread is one standard deviation over its ensemble of functionals, with the structures and densities held.", "The crystal was relaxed again in BEEF-vdW, and its volume grew by 6.1%."], "by_quantity": ["formation energy: BEEF-vdW, with its ensemble's spread"], "in_general": "The crystal, its elements and competing phases are relaxed in BEEF-vdW, a trained functional with an ensemble of variants (Wellendorff et al., 2012). Of our 124 nonmagnetic compounds, 65% had a measured enthalpy within one spread. BEEF-vdW's formation enthalpies were 0.18 eV per atom too shallow for insulators, 0.12 for carbides, nitrides and borides, and about right for intermetallics. The spread misses errors that all variants share, as in NiO. VASP gives the energies, their parts, forces and stresses, and ASE makes the ensemble's members from the parts. Our own scripts step the structures to their minima, take differences between phases, and work out the members' spread and shares."}, "notes": ["Energies in BEEF-vdW, by VASP. Each spread is one standard deviation over its ensemble of functionals, with the structures and densities held.", "It wasn't set against any competing phase."], "values": {"formation_energy_in_BEEF-vdW_in_eV_per_atom": -1.952, "spread_of_the_formation_energy_over_BEEF-vdW's_ensemble_in_eV_per_atom": 0.28}, "structure": {"cell": {"a": 3.538, "c": 6.675}, "sites": [["Sr", "2a", 0, 0, 0], ["O", "4e", 0, 0, 0.3885]], "relaxed_in": "r²SCAN", "starting_structure": "a measured one from the Crystallography Open Database"}, "notes_on_the_results": {"notes": ["The crystal was relaxed again in BEEF-vdW, and its volume grew by 6.1%.", "Formation energy: −1.952 eV per atom, with a spread of 0.280, from fcc Sr (space group Fm-3m) and O₂ molecules."], "on_the_method": {"uncertainty_of_the_calculation": {"formation energy": "0.28 eV per atom"}}}, "run_times": {"this_calculation": ["VASP, BEEF-vdW single point, 2 runs (3 atoms): 13 s (5×5×5 k-mesh, light settings) and 24 s (432 k-points) on 16 vCPUs (AMD EPYC).", "The learned potential PET-OMat, finite-difference Hessian to precondition DFT's relaxation (3 atoms): 17 s on 4 vCPUs (AMD EPYC).", "VASP, BEEF-vdW relaxation (3 atoms, 5×5×5 k-mesh, 4 steps): 49 s on 16 vCPUs (AMD EPYC).", "VASP, BEEF-vdW single point with its error ensemble, 3 runs: from 16 s (1 atom, 2,000 k-points) to 4.4 min (2 atoms, 1 k-point, spin-polarised) on 16 vCPUs, summing to 5.0 min.", "Together these used 1.7 vCPU-hours."]}}